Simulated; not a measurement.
{"formula": "Na3Y2PaSe6", "space_group": "C2/m", "property": "band gap", "method": {"name": "HSE06, without phonons or spin–orbit coupling", "program": "dft", "known_error": "In our tests HSE06 left no gap in two magnets that are measured to have one of about 1 eV or more."}, "notes": ["The calculation keeps the crystal's symmetry, so it could miss a gap that needs orbitals or charges to order, or atoms to pair.", "The remaining notes are on the crystal's structure and ground state.", "Few compounds of Pa have been made, so a missing competing phase is likelier than usual.", "A partly filled 5f shell has several states in r²SCAN, and a calculation can end in one that is up to 0.1 eV per atom above the lowest, with another gap and another ranking of the magnetic orders.", "r²SCAN puts the filled 5f levels of protactinium too high and the empty ones too low, which can close a gap.", "r²SCAN+rVV10 can give a metal moments that are too large, or that the real one lacks, and can choose the wrong order."], "caution": "The crystal's structure or ground state is in some doubt; see the notes after the results.", "values": {"band_gap_eV": 0.0}, "structure": {"cell": {"a": 7.134, "b": 12.375, "c": 7.296, "beta": 109.04}, "sites": [["Na", "2a", 0, 0, 0], ["Na", "4g", 0, 0.333, 0], ["Y", "4h", 0, 0.1656, 0.5], ["Pa", "2d", 0, 0.5, 0.5], ["Se", "4i", 0.2441, 0, 0.7378], ["Se", "8j", 0.2462, 0.3319, 0.7366]], "relaxed_in": "r²SCAN+rVV10", "starting_structure": "a calculated one from the Alexandria database"}, "ground_state": {"method": "r²SCAN+rVV10", "program": "dft", "energy_above_hull_meV_per_atom": 32, "band_gap_eV": 0.0, "band_gap_with_spin_orbit_eV": 0.0, "magnetic_order": "antiferromagnetic"}, "notes_on_the_results": {"notes": ["The remaining notes are on the crystal's structure and ground state.", "The ground state's moments on protactinium are the spins alone, without the orbital moments that spin–orbit coupling brings. The real moments on protactinium, and their order, may be quite different, or they may vanish."]}, "run_times": {"this_property": ["HSE06 single point with band energies, 2 runs (24 atoms, 30 k-points, bands at 10 k-points, spin-polarised): 24 to 27 min each on 32 vCPUs (Intel Xeon).", "PBEsol+U single point, 3 runs (24 atoms, 4 k-points, spin-polarised): 24 s to 9.2 min each on 4 vCPUs (Intel Xeon), summing to 11 min.", "PBEsol+U single point (24 atoms, 4 k-points, spin-polarised): 35 s on 16 vCPUs (Intel Xeon).", "PBEsol+U search for the lowest filling of the orbitals (24 atoms, 4 k-points, spin-polarised, light settings): 2.1 min on 4 vCPUs (Intel Xeon).", "Together these used 29 vCPU-hours."]}}